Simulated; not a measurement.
{"formula": "Ta2AuAl", "space_group": "Pmmm", "property": "Bader charges", "method": {"name": "r²SCAN, with Bader's analysis of the density", "program": "our DFT code", "known_error": "In our tests on over 100 crystals, our DFT code's and VASP's mean charges of an element differed by 0.01 e in the median, and by about 0.3 e at most, in perchlorates, where our DFT code's match a calculation with all the electrons."}, "notes": ["A Bader charge is not an oxidation state: in a salt it's usually smaller, and in an alloy it also counts how the atoms share the space.", "Our own script averages the atoms' charges, and gives any maximum of the density on a bond between two like atoms of a non-metal or metalloid to those atoms.", "Electrons between the atoms, as in an electride, count as an atom's unless the density has a maximum there.", "The values leave out spin–orbit coupling."], "structure": {"cell": {"a": 2.89, "b": 4.199, "c": 5.565}, "sites": [["Ta", "2q", 0, 0, 0.2575], ["Au", "1f", 0.5, 0.5, 0], ["Al", "1h", 0.5, 0.5, 0.5]], "relaxed_in": "r²SCAN", "starting_structure": "a calculated one from the Alexandria database"}, "values": {"mean_charges_e": {"Ta": 0.42, "Au": -1.6, "Al": 0.77}, "mean_basin_volumes_Å3": {"Ta": 17.1, "Au": 22.2, "Al": 11.1}}, "ground_state": {"method": "r²SCAN", "program": "our DFT code", "energy_above_hull_meV_per_atom": 85, "magnetic_order": "none"}, "run_times": {"this_property": ["Our DFT code, r²SCAN single point with Bader charges (4 atoms, 3,168 k-points): 52 s on 4 vCPUs (Intel Xeon)."]}}